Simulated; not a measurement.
{"formula": "RbPaSeS2", "space_group": "P4/mmm", "property": "refractive index and optical absorption", "method": {"name": "r²SCAN+rVV10 by independent particles, moved to HSE06's gap, without excitons, local fields, phonons or spin–orbit coupling", "program": "dft", "known_error": "In our tests on 54 crystals with direct gaps over 1.2 eV, it missed the refractive index measured below the gap by 3% on average, while Abbe numbers were about a quarter too high, and absorption near the edge was often only half the measured."}, "notes": ["If p, d or f levels of Pa form a band edge, spin–orbit coupling mixes them, which can brighten a weak or forbidden transition, though not one that parity forbids. r²SCAN+rVV10 misplaces the f levels of Pa, so the transitions from or to them are unreliable.", "The onsets share the error of HSE06's gap. In our three tests on gaps that end in an empty f level, HSE06 without spin–orbit coupling lay 0 to 1.1 eV above the measured optical gap.", "The remaining notes are on the crystal's structure and ground state.", "Few compounds of Pa have been made, so a missing competing phase is likelier than usual.", "The gap in r²SCAN+rVV10 is typically 20 to 30% too narrow, by our tests.", "With spin–orbit coupling a gap in r²SCAN+rVV10 is usually too narrow, so it needn't be nearer the real one than the gap without."], "caution": "Some of these results are doubtful; see the notes after them.", "values": {"refractive_index_at_long_wavelengths": 2.68, "electronic_permittivity": 7.19, "refractive_index_at_589_nm": 3.58, "refractive_index_at_589_nm_by_polarisation": {"across c": 3.67, "along c": 3.41}, "birefringence_at_long_wavelengths": 0.117, "birefringence_at_589_nm": 0.264, "abbe_number": null, "onset_of_direct_absorption_at_1_per_μm_eV": 1.88, "onset_above_band_gap_eV": 0.02, "onset_of_direct_absorption_at_10_per_μm_eV": 1.95, "direct_absorption_at_589_nm_per_μm": 29, "efficiency_of_an_ideal_solar_cell_0.5_μm_thick_by_direct_absorption_percent": 25.1}, "structure": {"cell": {"a": 5.226, "c": 5.499}, "sites": [["Rb", "1a", 0, 0, 0], ["Pa", "1d", 0.5, 0.5, 0.5], ["Se", "1c", 0.5, 0.5, 0], ["S", "2e", 0, 0.5, 0.5]], "relaxed_in": "r²SCAN+rVV10", "starting_structure": "a calculated one from the Alexandria database"}, "ground_state": {"method": "r²SCAN+rVV10", "program": "dft", "energy_above_hull_meV_per_atom": 5, "magnetic_order": "none"}, "notes_on_the_results": {"notes": ["Every transition is moved up by 0.57 eV, which makes the least direct gap 1.86 eV, as in HSE06. That is also its band gap.", "The transition across r²SCAN+rVV10's least direct gap, at A, is weak: its Kane energy 2|p|²/m is 0.49 eV, as a mean over polarisations (0.00 across c and 1.5 along c). Several states lie at each end, and the Kane energy is summed over those at one end. The first transition at that point whose mean Kane energy is 1 eV or more lies 0.06 eV higher. But absorption is strong just above that gap, so the transition across the least direct gap doesn't describe the edge.", "The polarisations' onsets lie close together: their spread, from where one reaches 1 per μm to where all do, is 0.04 eV.", "Up to 9 eV, the mean ε₂, smoothed by 0.1 eV, has peaks of 8.4 at 2.2 eV, 6.9 at 4.4 eV, 5.6 at 6.1 eV and 4.7 at 8.1 eV.", "Light of 589 nm lies above the direct gap, so the index there is the real part of a complex one, which we haven't tested and which can change fast with the wavelength. The mean index doesn't rise from 656 nm to 486, where it is 3.74 and 2.55, so it has no Abbe number.", "Sunlight (AM1.5G) offers 17.9 mA/cm² above the band gap of 1.86 eV, of which a film 500 nm thick on a mirror, with no reflection at its front, absorbs 17.5. With only the radiative loss of a perfect absorber with that gap, a film's efficiency would be 25.1%.", "Spin–orbit coupling, which is left out, narrows the least direct gap by 0.30 eV, and may move the onsets by as much. A solar cell's efficiency could be far from this one."]}, "run_times": {"this_property": ["HSE06 single point with band energies (5 atoms, 5×5×5 k-mesh, bands at 7 k-points): 55 s on 16 vCPUs (AMD EPYC).", "r²SCAN+rVV10 single point with independent-particle optics (5 atoms, 108 k-points, 64 bands, k·p interpolation between the k-points): 50 s on 4 vCPUs (Intel Xeon).", "r²SCAN+rVV10 single point with independent-particle optics (5 atoms, 108 k-points, 1 k-point for the optics, 21 empty bands): 22 s on 4 vCPUs (Intel Xeon).", "Together these used 19 vCPU-minutes."]}}